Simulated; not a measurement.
{"formula": "Rb2CdZnP2", "space_group": "P-6m2", "property": "electric field gradients and quadrupole couplings", "method": {"name": "r²SCAN+rVV10", "program": "dft", "known_error": "In our tests on 74 crystals, 83 quadrupole couplings of various elements lay typically 10% from the measured ones, and within 25% four times in five, though small ones can be far off."}, "notes": ["The gradients are for atoms at rest. Vzz is the tensor's principal value of largest size. A coupling is the size of eQVzz/h, for the isotope's tabulated quadrupole moment Q (Stone, IAEA, INDC(NDS)-0833, 2021). A site's number counts its element's sites in the structure's order."], "caution": "The crystal's structure or ground state is in some doubt; see the notes after the results.", "structure": {"cell": {"a": 4.254, "c": 10.621}, "sites": [["Rb", "2g", 0, 0, 0.2523], ["Cd", "1c", "1/3", "2/3", 0], ["Zn", "1f", "2/3", "1/3", 0.5], ["P", "1d", "1/3", "2/3", 0.5], ["P", "1e", "2/3", "1/3", 0]], "relaxed_in": "r²SCAN+rVV10", "starting_structure": "a calculated one from the Open Quantum Materials Database"}, "values": {"sites": {"Rb": {"Vzz_1e21_V_per_m2": -4.96, "asymmetry": 0.0, "isotope": "87Rb", "quadrupole_coupling_size_MHz": 16.0, "highest_NQR_line_MHz": 8.01}, "Cd": {"Vzz_1e21_V_per_m2": 29.9, "asymmetry": 0.0}, "Zn": {"Vzz_1e21_V_per_m2": 12.3, "asymmetry": 0.0, "Vzz_axis": "along c", "isotope": "67Zn", "quadrupole_coupling_size_MHz": 36.2, "highest_NQR_line_MHz": 10.8}, "P1": {"Vzz_1e21_V_per_m2": -4.39, "asymmetry": 0.0}, "P2": {"Vzz_1e21_V_per_m2": -2.08, "asymmetry": 0.0}}}, "ground_state": {"method": "r²SCAN+rVV10", "program": "dft", "energy_above_hull_meV_per_atom": 41, "magnetic_order": "none"}, "notes_on_the_results": {"notes": ["The remaining notes are on the crystal's structure and ground state.", "In r²SCAN+rVV10, a gap as narrow as this crystal's is often half the real one, or less."]}, "run_times": {"this_property": ["r²SCAN+rVV10 single point with electric field gradients (6 atoms, 324 k-points): 13 s on 4 vCPUs (Intel Xeon)."]}}